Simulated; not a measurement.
{"formula": "BaAgO2", "space_group": "P4/mmm", "property": "electric field gradients and quadrupole couplings", "method": {"name": "r²SCAN", "program": "dft", "known_error": "In our tests on 74 crystals, 83 quadrupole couplings of various elements lay typically 10% from the measured ones, and within 25% four times in five, though small ones can be far off."}, "notes": ["The gradients are for atoms at rest. Vzz is the tensor's principal value of largest size. A coupling is the size of eQVzz/h, for the isotope's tabulated quadrupole moment Q (Stone, IAEA, INDC(NDS)-0833, 2021)."], "caution": "Some of these results are doubtful; see the notes after them.", "values": {"sites": {"Ag": {"Vzz_1e21_V_per_m2": 11.5, "asymmetry": 0.0}, "Ba": {"Vzz_1e21_V_per_m2": -7.88, "asymmetry": 0.0, "isotope": "137Ba", "quadrupole_coupling_size_MHz": 44.9, "highest_NQR_line_MHz": 22.5}, "O": {"Vzz_1e21_V_per_m2": 16.7, "asymmetry": 0.19, "Vzz_axis": "at right angles to c (towards a neighbouring Ag)", "isotope": "17O", "quadrupole_coupling_size_MHz": 10.3, "highest_NQR_line_MHz": 3.08}}}, "structure": {"cell": {"a": 4.272, "c": 3.67}, "sites": [["Ag", "1a", 0, 0, 0], ["Ba", "1d", 0.5, 0.5, 0.5], ["O", "2f", 0, 0.5, 0]], "relaxed_in": "r²SCAN", "starting_structure": "a calculated one from the Materials Project"}, "ground_state": {"method": "r²SCAN", "program": "dft", "energy_above_hull_meV_per_atom": 0, "magnetic_order": "none"}, "notes_on_the_results": {"notes": ["By Löwdin's projections, O's p orbital along the axis of Vzz holds 1.42 electrons, and the two across it 1.78 each on average. These counts move charge from anions to cations, so they compare only between sites with like neighbours, and to about 0.03 electron. In our tests such counts followed large changes of a gradient, but not always those of about 10%.", "At Ag and Ba, a coarser mesh of k-points may change the gradient by up to a quarter, or by 0.04 × 10²¹ V/m² where it is small.", "The remaining notes are on the crystal's structure and ground state.", "The crystal's relaxation began in space group C2/m with 8 atoms in the primitive cell, and ended within 0.03 Å of the higher symmetry of space group P4/mmm.", "Learned potentials relaxed some other structures of this formula and put them higher, and DFT didn't calculate them, so one may still be lower.", "By the formula's charges, there are holes on its Ag or its anions, which r²SCAN may spread too far. So the real crystal may have moments or a gap, as most other salts with such holes do in our calculations."]}, "run_times": {"this_property": ["r²SCAN single point with electric field gradients (4 atoms, 14,196 k-points): 13 s on 16 vCPUs (AMD EPYC).", "r²SCAN single point with electric field gradients (4 atoms, 5,880 k-points): 18 s on 4 vCPUs (AMD EPYC).", "r²SCAN single point (4 atoms, 3,146 k-points): 19 s on 4 vCPUs (AMD EPYC).", "Together these used 5.9 vCPU-minutes."]}}